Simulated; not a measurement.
{"formula": "Ca2ZnRhO6", "space_group": "P2_1/c", "property": "magnetic ground state among collinear orders", "method": {"name": "r²SCAN", "program": "dft", "known_error": "On insulators without a U in our tests, it told rightly whether a magnet has a net moment or is an antiferromagnet in 124 of 135, missed measured ordered moments by 0.4 μB on average, and gave an order to 9 of 22 that really have none. Its competing phases and elements may have used any of our builds. Put on one zero, their energies agreed within 0.13 meV per atom in nine of ten, but about one magnetic run in fifty ended in another state."}, "notes": ["The moments are spins alone, and a site's is that within a sphere whose radius is about 0.4 of its atom's shortest bond. That holds only a third to three quarters of a 4d or 5d ion's spin.", "A label such as O1 counts that element's sites, in the structure's order."], "caution": "Some of these results are doubtful; see the notes after them.", "structure": {"cell": {"a": 5.368, "b": 5.578, "c": 9.321, "beta": 125.13}, "sites": [["Ca", "4e", 0.2342, 0.0614, 0.7487], ["Zn", "2a", 0, 0, 0], ["Rh", "2d", 0.5, 0, 0.5], ["O", "4e", 0.1618, 0.1919, 0.4534], ["O", "4e", 0.2613, 0.7124, 0.4489], ["O", "4e", 0.3515, 0.0286, 0.2568]], "relaxed_in": "r²SCAN", "starting_structure": "a calculated one from the Alexandria database"}, "values": {"magnetic_order": "antiferromagnetic", "kind_of_order_is_decided_in_this_method": true, "net_moment_μB_per_formula_unit": 0.0, "site_moments_μB": {"Rh": [1.22, -1.22], "O1": [0.18, -0.18], "O2": [0.18, -0.18, 0.16, -0.16], "O3": [0.17, -0.17]}, "list_of_orders": [{"order": "the ground state's order (spins opposed in all of the Rh–Rh pairs at 5.37 Å, half at 5.43 Å and all at 5.59 Å)", "energy_meV_per_magnetic_atom": -14.7}, {"order": "spins opposed in none of the Rh–Rh pairs at 5.37 Å, half at 5.43 Å and all at 5.59 Å", "energy_meV_per_magnetic_atom": -13.4}, {"order": "spins opposed in none of the Rh–Rh pairs at 5.37 Å, all at 5.43 Å and none at 5.59 Å", "energy_meV_per_magnetic_atom": -11.8}, {"order": "spins opposed in all of the Rh–Rh pairs at 5.37 Å, half at 5.43 Å and none at 5.59 Å", "energy_meV_per_magnetic_atom": -8.6}, {"order": "parallel spins", "energy_meV_per_magnetic_atom": 0}]}, "ground_state": {"method": "r²SCAN", "program": "dft", "energy_above_hull_meV_per_atom": 44}, "notes_on_the_results": {"notes": ["By their coarse meshes of k-points, the list's energies can be several meV off.", "Spins are opposed in all of the Rh–Rh pairs at 5.37 Å and in half at 5.43 Å. The spins form alternating (1 1 −1) layers, 3.9 Å apart.", "This is the lowest state found from nine collinear starts. The list's distances and energies, per Rh, are from rougher runs with fewer k-points, on the structure relaxed from parallel spins. With the two compared states relaxed and with the full k-points, this state lies 15.0 meV per Rh below parallel spins. The list leaves out further states, from −7.3 up.", "Without a U, the gap in r²SCAN of a compound with moments on an open d shell can be several times too narrow.", "The ground state leaves out spin–orbit coupling, which is strong on Rh, and can change or remove the moments, and with them the order and any gap."]}}